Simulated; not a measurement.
{"formula": "Ba2Re6S11", "space_group": "R-3c", "property": "surface energy and band edges", "of": {"face": "(0 0 0 1)", "terminations": ["S, with 2 S (out of 3 S) at 0.24 Å and 3 Re at 1.84 Å beneath it as cut", "S, with S (out of 3 S) at 0.24 Å and 3 Re at 1.84 Å beneath it as cut"]}, "method": {"name": "r²SCAN on a slab", "program": "dft"}, "notes": ["The cut isn't flat, but goes round some atoms.", "The cut breaks 6.8 Ba–S (3.14 to 3.17 Å) and 4.1 Re–S (2.50 Å) bonds per nm², for the two new faces together.", "The slab's two sides differ, so its energy and stress are their means, and any pair of numbers is in the order of the terminations.", "The slab is bare and stoichiometric. A learned potential (PET-OMat) chose its cut.", "The values leave out spin–orbit coupling.", "The remaining notes are on the crystal's structure and ground state.", "The gap in r²SCAN is typically 20 to 30% too narrow, by our tests.", "With spin–orbit coupling a gap in r²SCAN is usually too narrow, so it needn't be nearer the real one than the gap without."], "caution": "Some of these results are doubtful; see the notes after them.", "structure": {"cell": {"a": 9.247, "c": 32.119}, "sites": [["Ba", "12c", 0, 0, 0.1884], ["Re", "36f", 0.0216, 0.1721, 0.4664], ["S", "12c", 0, 0, 0.0908], ["S", "18e", 0.7315, 0, 0.25], ["S", "36f", 0.0133, 0.3872, 0.1968]], "relaxed_in": "r²SCAN", "starting_structure": "a measured one from the Crystallography Open Database", "slab": {"atoms": 76, "thickness_A": 21.4, "surface_cell": {"a": 9.25, "b": 9.25, "gamma": 120.0}}}, "values": {"mean_surface_energy_J_per_m2": null, "ionisation_energy_eV": null, "electron_affinity_eV": null}, "ground_state": {"method": "r²SCAN", "program": "dft", "energy_above_hull_meV_per_atom": 0, "magnetic_order": "none"}, "notes_on_the_results": {"notes": ["As cut, the slab has an electric field inside, from a polar cut or from charge that passes between its sides, and it wasn't relaxed. Another termination of this face needn't have one. Such a field tilts a slab's levels, and makes its energy depend on its thickness. So its figures are unreliable, and none is given as a value.", "The remaining notes are on the crystal's structure and ground state.", "The ground state's band edges weren't searched for again with spin–orbit coupling, so its gap with that may be too wide."], "on_the_method": {"known_error": "None applies, since it gives no value."}}, "run_times": {"this_property": ["The learned potential PET-OMat, first guess at the structure, which DFT may not use (38 atoms): 9 s on 4 vCPUs (Intel Xeon).", "The learned potential PET-OMat, screening and relaxations of candidate slabs, 5 runs: from 1.9 min (at most 128 atoms, 1 face) to 8.8 min (at most 128 atoms, 11 faces) on 16 vCPUs, summing to 22 min.", "r²SCAN relaxation in a fixed cell, 4 runs (cell with vacuum, 5 steps): from 44 s (76 atoms, 4 k-points) to 89 s (114 atoms, 6 k-points) on 16 vCPUs (AMD EPYC), summing to 3.9 min.", "r²SCAN single point, 19 runs: from 20 s (38 atoms, 60 k-points) to 5.0 min (114 atoms, 30 k-points, cell with vacuum) on 16 vCPUs, summing to 29 min.", "r²SCAN single point, 4 runs (38 atoms): from 38 s (3×3×3 k-mesh) to 63 s (30 k-points) on 4 vCPUs (Intel Xeon), summing to 3.5 min.", "r²SCAN single point with band energies, 2 runs (114 atoms, cell with vacuum): 2.8 min (12 k-points, bands at 14 k-points) and 2.9 min (8 k-points, bands at 12 k-points) on 16 vCPUs (AMD EPYC).", "r²SCAN single point with band energies (38 atoms, 16 k-points, bands at 1 k-point): 21 s on 4 vCPUs (Intel Xeon).", "HSE06 single point with band energies (38 atoms, 16 k-points, bands at 3 k-points): 67 s on 32 vCPUs (Intel Xeon).", "HSE06 single point, 2 runs (76 atoms, 4 k-points, cell with vacuum): 3.0 to 7.2 min each on 16 vCPUs.", "Together these used 20 vCPU-hours.", "These runs were for 6 cuts of its faces together."]}}